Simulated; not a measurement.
{"formula": "Ba4Mn3CmO12", "space_group": "C2/m", "property": "refractive index and optical absorption", "method": {"name": "r²SCAN+U by independent particles, moved to HSE06's gap, without excitons, local fields, phonons or spin–orbit coupling", "program": "dft", "known_error": "We have no test on magnets, and in our tests on 54 other crystals with direct gaps over 1.2 eV, it missed the refractive index measured below the gap by 3% on average."}, "notes": ["HSE06 can hold up moments and open a false gap in a compound that is really a metal, as many with one d electron or a mixed valence are.", "The onsets share the error of HSE06's gap. We have no test on such magnets, and in our tests on four magnetic dioxides of actinides HSE06 missed the measured gap by 0.3 eV on average.", "The remaining notes are on the crystal's structure and ground state.", "Nearly all the compounds of Cm from which the hull is built are copies of like elements' compounds, so a missing competing phase is likelier than usual.", "In our tests on oxides, the gap in r²SCAN with a U missed measured ones by 0.5 eV on average, and was about as often too wide as too narrow.", "r²SCAN+U can choose the wrong magnetic order, or give one to a crystal that really has none."], "caution": "Some of these results are doubtful; see the notes after them.", "values": {"refractive_index_at_long_wavelengths": 2.32, "electronic_permittivity": 5.39, "refractive_index_at_589_nm": 2.56, "refractive_index_at_589_nm_by_polarisation": {"along b": 2.44, "at 34° from a": 2.49, "at 54° from c": 2.74}, "birefringence_at_long_wavelengths": 0.163, "birefringence_at_589_nm": 0.297, "abbe_number": null, "onset_of_direct_absorption_at_1_per_μm_eV": 2.31, "onset_above_band_gap_eV": 0.71, "onset_of_direct_absorption_at_10_per_μm_eV": 2.43, "direct_absorption_at_589_nm_per_μm": 0.083, "efficiency_of_an_ideal_solar_cell_0.5_μm_thick_by_direct_absorption_percent": 16.0}, "structure": {"cell": {"a": 10.034, "b": 5.837, "c": 10.109, "beta": 109.38}, "sites": [["Ba", "4i", 0.2125, 0, 0.6523], ["Ba", "4i", 0.3725, 0, 0.107], ["Mn", "2a", 0, 0, 0], ["Mn", "4i", 0.0938, 0, 0.262], ["Cm", "2d", 0, 0.5, 0.5], ["O", "4i", 0.0976, 0, 0.867], ["O", "4i", 0.2928, 0, 0.3547], ["O", "8j", 0.0595, 0.2315, 0.3727], ["O", "8j", 0.1179, 0.2191, 0.1232]], "relaxed_in": "r²SCAN+U (U = 1.7 eV on Mn)", "starting_structure": "a guess, made by putting other elements into another crystal's structure, with its cell estimated from like compounds, by learned potentials and a fit to DFT's volumes"}, "ground_state": {"method": "r²SCAN+U", "program": "dft", "energy_above_hull_meV_per_atom": 0, "magnetic_order": "antiferromagnetic", "kind_of_order_is_decided_in_this_method": false}, "notes_on_the_results": {"notes": ["Every transition is moved up by 1.20 eV, which makes the least direct gap 1.62 eV, as in HSE06. The band gap in HSE06 is 1.60 eV, and without phonons nothing is absorbed between the two.", "The transition across r²SCAN+U's least direct gap is forbidden or nearly so: its Kane energy 2|p|²/m is under 0.01 eV. No transition at that point up to 3.0 eV higher has a mean Kane energy of 1 eV.", "Direct absorption that is under 1 per μm, but can still matter in a thick piece, begins at the least direct gap of 1.62 eV.", "Some polarisation reaches 1 per μm at 1.63 eV, but from 1.75 to 2.28 eV none does, and only at 2.38 eV do they all. The first polarisation lies nearly perpendicular to the ab plane and the last perpendicular to the ab plane, 10° apart. In between, the strongest absorption falls back to 0.07 per μm, at 2.08 eV.", "Up to 9 eV, the mean ε₂, smoothed by 0.1 eV, has peaks of 2.8 at 2.8 eV, 3.7 at 3.7 eV, 5.4 at 6.4 eV and 4.3 at 8.3 eV.", "Light of 589 nm lies above the direct gap, so the index there is the real part of a complex one, which we haven't tested and which can change fast with the wavelength. The mean index rises by 0.1067 from 656 to 486 nm, for an Abbe number of 14.6, which doesn't count, since the crystal absorbs at or near those wavelengths.", "Sunlight (AM1.5G) offers 25.6 mA/cm² above the band gap of 1.60 eV, of which a film 500 nm thick on a mirror, with no reflection at its front, absorbs 13.6. With only the radiative loss of a perfect absorber with that gap, a film's efficiency would be 16.0%. That is as uncertain as the absorption near the edge.", "The shift exceeds the gap that it corrects, so the strength of the absorption near the edge is uncertain. Where that absorption is strong, the index is uncertain too, even at long wavelengths. In a magnet one shift for all transitions is crude, and those within an ion's own shell, which colour many such crystals, are missing. If p, d or f levels of Cm form a band edge, spin–orbit coupling mixes them, which can brighten a weak or forbidden transition, though not one that parity forbids, and can shrink the spread between polarisations. r²SCAN+U misplaces the f levels of Cm, so the transitions from or to them are unreliable.", "A weaker band lies below the main absorption, and the onset at 1 per μm may be either's.", "The remaining notes are on the crystal's structure and ground state.", "The crystal's relaxation began in space group R-3m with 20 atoms in the primitive cell, and didn't keep that symmetry.", "The magnetic order is undecided, since the order that was lowest in rougher runs has no final run on this structure.", "The pattern of the opposed spins is in doubt, since the order that was lowest in rougher runs seems to lack a change of structure by which the ground state gained.", "The ground state's band edges weren't searched for again with spin–orbit coupling, so its gap with that may be too wide."]}, "run_times": {"this_property": ["HSE06 single point with band energies (40 atoms, 12 k-points, bands at 5 k-points, spin-polarised): 13 min on 32 vCPUs (Intel Xeon).", "r²SCAN+U single point with independent-particle optics (40 atoms, 196 k-points, 213 empty bands, k·p interpolation between the k-points, spin-polarised): 63 min on 32 vCPUs (Intel Xeon).", "r²SCAN+U single point with independent-particle optics (40 atoms, 196 k-points, 1 k-point for the optics, 140 empty bands, spin-polarised): 7.9 min on 16 vCPUs (Intel Xeon).", "Together these used 43 vCPU-hours."]}}